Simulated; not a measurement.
{"formula": "Cs2Cu2Sb2Se5", "space_group": "P-1", "property": "refractive index and optical absorption", "method": {"name": "r²SCAN+rVV10 by independent particles, moved to HSE06's gap, without excitons, local fields, phonons or spin–orbit coupling", "program": "dft", "known_error": "In our tests on 54 crystals with direct gaps over 1.2 eV, it missed the refractive index measured below the gap by 3% on average, while Abbe numbers were about a quarter too high, and absorption near the edge was often only half the measured."}, "notes": ["Local fields, which are strong in a molecule or a molecular ion, would lower the index most along its bonds, and can halve the birefringence. If p, d or f levels of Sb form a band edge, spin–orbit coupling mixes them, which can brighten a weak or forbidden transition, though not one that parity forbids, and can shrink the spread between polarisations.", "The onsets share the error of HSE06's gap. In our tests on 80 compounds of Cu or Ag, HSE06 missed the measured gap by 0.35 eV on average, and was usually too narrow.", "Coordinates of k are in the reciprocal axes of the conventional cell.", "The remaining notes are on the crystal's structure and ground state.", "r²SCAN+rVV10 puts Cu's and Ag's filled d levels too high, so such a compound's gap is typically 0.6 to 1.1 eV too narrow, and can close."], "caution": "Some of these results are doubtful; see the notes after them.", "values": {"refractive_index_at_long_wavelengths": 2.65, "electronic_permittivity": 7.0, "refractive_index_at_589_nm": 3.16, "refractive_index_at_589_nm_by_polarisation": {"nearly perpendicular to the ac plane": 2.67, "along c": 3.17, "at 4° from a": 3.57}, "birefringence_at_long_wavelengths": 0.362, "birefringence_at_589_nm": 0.902, "abbe_number": null, "onset_of_direct_absorption_at_1_per_μm_eV": 1.98, "onset_above_band_gap_eV": 0.35, "onset_of_direct_absorption_at_10_per_μm_eV": 2.37, "direct_absorption_at_589_nm_per_μm": 2.2, "efficiency_of_an_ideal_solar_cell_0.5_μm_thick_by_direct_absorption_percent": 21.8}, "structure": {"cell": {"a": 7.589, "b": 8.762, "c": 10.285, "alpha": 91.85, "beta": 92.28, "gamma": 103.56}, "sites": [["Cs", "2i", 0.2354, 0.4467, 0.386], ["Cs", "2i", 0.2366, 0.302, 0.9041], ["Cu", "2i", 0.0947, 0.9913, 0.6094], ["Cu", "2i", 0.3734, 0.8691, 0.5719], ["Sb", "2i", 0.3006, 0.856, 0.8813], ["Sb", "2i", 0.3187, 0.9215, 0.2617], ["Se", "2i", 0.0161, 0.1154, 0.1862], ["Se", "2i", 0.0718, 0.8001, 0.4221], ["Se", "2i", 0.2434, 0.6793, 0.0872], ["Se", "2i", 0.3498, 0.6538, 0.7149], ["Se", "2i", 0.4155, 0.16, 0.6092]], "relaxed_in": "r²SCAN+rVV10", "starting_structure": "a measured one from the Crystallography Open Database"}, "ground_state": {"method": "r²SCAN+rVV10", "program": "dft", "energy_above_hull_meV_per_atom": 6, "magnetic_order": "none"}, "notes_on_the_results": {"notes": ["Every transition is moved up by 0.68 eV, which makes the least direct gap 1.68 eV, as in HSE06. The band gap in HSE06 is 1.63 eV, and without phonons nothing is absorbed between the two.", "The transition across r²SCAN+rVV10's least direct gap, at a point near k = (0, 0.33, 0.08), is weak: its Kane energy 2|p|²/m is 0.03 eV, as a mean over polarisations. The first transition at that point whose mean Kane energy is 1 eV or more lies 2.22 eV higher.", "Direct absorption that is under 1 per μm, but can still matter in a thick piece, begins at the least direct gap of 1.68 eV.", "Some polarisation reaches 1 per μm at 1.71 eV, and at 2.02 eV all of them do, a spread of 0.30 eV. The first polarisation lies at 15° from a and the last at 42° from b, 54° apart. In between, the strongest absorption falls back to 0.79 per μm, at 1.90 eV.", "Up to 9 eV, the mean ε₂, smoothed by 0.1 eV, has peaks of 7.3 at 4.0 eV and 7.0 at 6.0 eV.", "Light of 589 nm lies above the direct gap, so the index there is the real part of a complex one, which we haven't tested and which can change fast with the wavelength. The mean index rises by 0.3312 from 656 to 486 nm, for an Abbe number of 6.6, which doesn't count, since the crystal absorbs at or near those wavelengths.", "Sunlight (AM1.5G) offers 24.6 mA/cm² above the band gap of 1.63 eV, of which a film 500 nm thick on a mirror, with no reflection at its front, absorbs 17.9 by direct transitions. With only the radiative loss of a perfect absorber with that gap, a film's efficiency would be 21.8%."]}, "run_times": {"this_property": ["HSE06 single point with band energies (22 atoms, 18 k-points, bands at 8 k-points): 49 s on 32 vCPUs (AMD EPYC).", "r²SCAN+rVV10 single point with independent-particle optics (22 atoms, 60 k-points, 282 bands, k·p interpolation between the k-points): 1.9 min on 16 vCPUs (AMD EPYC).", "r²SCAN+rVV10 single point with independent-particle optics (22 atoms, 60 k-points, 1 k-point for the optics, 35 empty bands): 59 s on 16 vCPUs (AMD EPYC).", "Together these used 72 vCPU-minutes."]}}